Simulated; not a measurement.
{"formula": "Mg2Ni21P6", "space_group": "Fm-3m", "property": "relaxed structure and formation energy", "method": {"name": "r²SCAN", "program": "dft", "known_error": "On compounds other than oxides and halides in our tests, it missed measured formation enthalpies by 0.06 eV per atom and volumes by 1.6% on average. Its competing phases and elements may have used any of our builds. Put on one zero, their energies agreed within 0.13 meV per atom in nine of ten, but about one magnetic run in fifty ended in another state."}, "notes": ["A learned potential took the relaxation's first steps, and DFT finished it. No distortion of lower symmetry was looked for, except any that an order of spins or orbitals brings, so the crystal may be unstable against one.", "The hull is built from a list of measured and predicted phases of these elements, in the same method. Most of those were relaxed by a learned potential and then loosely by DFT, which in a few left the potential's cell as it was.", "In our tests the cohesive energies of 22 transition metals missed by 0.4 eV per atom on average, and a compound carries its elements' errors in proportion.", "The states at the Fermi level are averaged over about 0.1 eV.", "A label such as Ni1 counts that element's sites, in the structure's order.", "The formation energy is relative to hcp Mg, ferromagnetic fcc Ni and black P (measured enthalpies usually start from red P or else from white P, which lies higher).", "Our list of phases has no other structure of this formula, so none was compared."], "values": {"formation_energy_eV_per_atom": -0.424, "energy_above_hull_meV_per_atom": 14, "cohesive_energy_eV_per_atom": 4.61, "band_gap_eV": 0.0, "states_at_fermi_level_per_eV_per_atom": 0.44, "unenhanced_sommerfeld_coefficient_mJ_per_K2_per_mol_of_atoms": 1.03, "density_g_per_cm3": 7.42, "volume_Å3_per_atom": 11.32, "magnetic_order": "none", "dimensions_of_bonding": 3, "is_polar": false, "nearest_neighbours_Å": {"Ni–P": 2.14, "Ni–Ni": 2.35, "Mg–Ni": 2.55}, "neighbours": {"Mg": "16 Ni (4 at 2.55 and 12 at 2.98 Å)", "Ni1": "12 Ni at 2.70 Å and 6 P at 2.88 Å [NiP₆ octahedron]", "Ni2": "3 P at 2.23 Å, 9 Ni (3 at 2.53 and 6 at 2.70 Å) and 1 Mg at 2.55 Å", "Ni3": "2 P at 2.14 Å, 10 Ni (1 at 2.35 and 9 at 2.70 Å) and 2 Mg at 2.98 Å", "P": "9 Ni (4 at 2.14, 4 at 2.23 and 1 at 2.88 Å)"}, "lowest_mixture_of_other_formulas": [{"formula": "Mg3Ni20P6", "space_group": "Fm-3m", "share_of_atoms": 0.667, "formation_energy_eV_per_atom": -0.476, "structure_is_from": "the Materials Project"}, {"formula": "Ni3P", "space_group": "I-4", "share_of_atoms": 0.276, "formation_energy_eV_per_atom": -0.438, "structure_is_from": "the Materials Project"}, {"formula": "Ni", "share_of_atoms": 0.058}], "energy_above_that_mixture_meV_per_atom": 14}, "structure": {"cell": {"a": 10.952}, "sites": [["Mg", "8c", 0.25, 0.25, 0.25], ["Ni", "4a", 0, 0, 0], ["Ni", "32f", 0.3844, 0.3844, 0.3844], ["Ni", "48h", 0, 0.1743, 0.1743], ["P", "24e", 0.2629, 0, 0]], "relaxed_in": "r²SCAN", "before_relaxation": {"source": "a calculated one from the Alexandria database", "space_group": "Fm-3m", "cell": {"a": 11.067}, "sites": [["Mg", "8c", 0.25, 0.25, 0.25], ["Ni", "4a", 0, 0, 0], ["Ni", "32f", 0.3843, 0.3843, 0.3843], ["Ni", "48h", 0, 0.1739, 0.1739], ["P", "24e", 0.2631, 0, 0]]}}, "notes_on_the_results": {"notes": ["Through its 6 P, Ni1 shares edges with 12 Ni, and corners with 24 Ni (Ni–P–Ni 127°). Through its 3 P, Ni2 shares edges with 3 Ni, and corners with 18 Ni (Ni–P–Ni 76 to 141°). Through its 2 P, Ni3 shares an edge with 1 Ni, and corners with 14 Ni (Ni–P–Ni 76 to 141°). That count leaves out Mg.", "No lower state came from starting with parallel or opposed spins."]}, "run_times": {"relaxation_and_ground_state": ["The learned potential PET-OMat, first guess at the structure, which DFT may not use (29 atoms): 7 s on 4 vCPUs (AMD EPYC).", "r²SCAN single point, 3 runs (29 atoms): from 17 s (128 k-points, light settings) to 33 s (3×3×3 k-mesh, spin-polarised) on 4 vCPUs (Intel Xeon), summing to 77 s.", "r²SCAN single point, 6 runs: from 15 s (29 atoms, 5×5×5 k-mesh, spin-polarised, light settings) to 2.5 min (58 atoms, 64 k-points, spin-polarised, light settings) on 16 vCPUs (Intel Xeon), summing to 5.9 min.", "r²SCAN relaxation (29 atoms, 5×5×5 k-mesh, 6 steps): 27 s on 16 vCPUs (Intel Xeon).", "r²SCAN single point with band energies (29 atoms, 5×5×5 k-mesh, bands at 47 k-points): 24 s on 16 vCPUs (Intel Xeon).", "Together these used 1.9 vCPU-hours."]}}